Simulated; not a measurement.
{"formula": "Ra2PoF2", "space_group": "I4/mmm", "property": "Bader charges", "method": {"name": "r²SCAN+rVV10, with Bader's analysis of the density", "program": "our DFT code", "known_error": "In our tests on over 100 crystals, our DFT code's and VASP's mean charges of an element differed by 0.01 e in the median, and by about 0.3 e at most, in perchlorates, where our DFT code's match a calculation with all the electrons."}, "notes": ["A Bader charge is not an oxidation state: in a salt it's usually smaller, and in an alloy it also counts how the atoms share the space.", "Our own script averages the atoms' charges, and gives any maximum of the density on a bond between two like atoms of a non-metal or metalloid to those atoms.", "The values leave out spin–orbit coupling.", "The remaining notes are on the crystal's structure and ground state.", "Nearly all the compounds of Po and Ra from which the hull is built are copies of like elements' compounds, so a missing competing phase is likelier than usual.", "Without spin–orbit coupling, the gap in r²SCAN+rVV10 of a compound of Pb, Bi or Po can be far wider than the real one, as it is in PbTe and Bi₂Te₃.", "With spin–orbit coupling a gap in r²SCAN+rVV10 is usually too narrow, so it needn't be nearer the real one than the gap without."], "values": {"mean_charges_e": {"Ra": 1.58, "Po": -1.39, "F": -0.88}, "mean_basin_volumes_Å3": {"Ra": 30.2, "Po": 55.4, "F": 16.0}}, "structure": {"cell": {"a": 4.546, "c": 14.313}, "sites": [["Ra", "4e", 0, 0, 0.3552], ["Po", "2a", 0, 0, 0], ["F", "4d", 0, 0.5, 0.25]], "relaxed_in": "r²SCAN+rVV10", "starting_structure": "a guess, made by putting other elements into another crystal's structure, with its cell estimated from like compounds, by learned potentials and a fit to DFT's volumes"}, "ground_state": {"method": "r²SCAN+rVV10", "program": "our DFT code", "energy_above_hull_meV_per_atom": 0, "magnetic_order": "none"}, "run_times": {"this_property": ["Our DFT code, r²SCAN+rVV10 single point with Bader charges (5 atoms, 243 k-points): 20 s on 4 vCPUs (Intel Xeon)."]}}